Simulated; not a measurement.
{"material": "amorphous SiO₂/largely crystalline HfO₂ with an oxide layer of Y", "family": "dipole layers between amorphous silica and largely crystalline hafnia", "design": {"dopant": "Y", "codopant": null, "share": 50}, "added_cations_1e14_per_cm2": {"Y": 7.26}, "method": "Learned potentials made this structure. NEP89 quenched the two films, and PET-MAD relaxed them, and then, with every mass set to 25 u, melted the middle of the stack at 5000 K, held it at 3200 K for 4.5 ps, cooled it to 1400 K in 9 ps and then to 100 K, and relaxed it. r²SCAN at 500 eV (PAW, Γ point, dipole correction) then relaxed it for up to 12 steps, towards 0.12 eV/Å. Atoms tagged 0 stayed where the potentials put them, and those tagged 2 moved as one body. The undoped stacks' and crystalline oxides' values were calculated beforehand in the DFT code, with the same PAW files. A threshold shift is the vacuum step of a blank, which is the same stack with a layer of HfO₂, less this stack's.", "check_against_measurements": "This method missed its check: for six elements, differences between mean shifts were 0.32 V off, where 0.25 was allowed and predicting no change gives 0.44. That supports a large change's direction, and not its size. The other quantities are unchecked. Measured with Y alone, in other stacks: −0.14 V for 0.1 nm of its oxide, and −0.22 V for 0.7 nm (Zheng et al., IEEE Transactions on Electron Devices, 2022).", "limits": "There is no silicon channel, gate metal or fixed charge, and the layer was put at the interface by hand. The potentials have no explicit long-range electrostatics. PET-MAD's energies favour large dipoles more than r²SCAN's do, so it probably exaggerates differences between layers. The slab's free faces can set its gap. The melt's height is fixed by an assumed volume for each oxide, which the added thickness mostly repeats.", "note": "This is one small glass. Its step scatters from glass to glass by 0.6 to 1.2 V, depending on the layer, so only the mean of many is a prediction. A state's shares are as the DFT code divides it among the atoms, and another division would give other shares.", "zero_of_the_shifts": "The blank only adds HfO₂ to HfO₂, which should shift nothing, yet its vacuum step lies 0.26 ± 0.05 V from that of the stack with no layer, for an unknown cause. So the zero of these shifts is unsure by about that much, and those from the blank were mostly more negative than the measured ones.", "threshold_shift_of_all_cells_V": {"mean": -0.468, "standard_error": 0.07, "cells": 128, "mean_from_the_stack_with_no_layer": -0.203}, "r2SCAN": {"vacuum_step_hafnia_less_silica_eV": -1.542, "slab_gap_eV": 4.224, "highest_filled_state_shares": {"O": 0.95, "Si": 0.0, "Hf": 0.04, "Y": 0.0}, "lowest_empty_state_shares": {"O": 0.52, "Si": 0.02, "Hf": 0.1, "Y": 0.37}, "threshold_shift_V": -0.028, "largest_force_left_eV_per_angstrom": 0.06, "dopants": {"Y": {"effective_coordination_number": 4.96, "oxygen_bond_angstrom": 2.239, "share_of_its_oxygens_on_Si": 0.42, "share_of_its_oxygens_on_Hf": 0.65}}, "Si_O_Si_bridges": 42, "oxygens_on_one_Si": 12, "O_O_bonds": 0}, "structure_from_the_learned_potentials": {"cell_angstrom": [10.5, 10.5, 29.0], "elements": "O Si Si O O Si Si O O Si O O O O O O Si Si O O O O O Si O O O O O Si O O Si Si Si O O O O O Si O Si O O Si O Si O O O O O O Si Si Si O Si O Si O O O O O Si Si Si O O O O O O O Hf O O Hf Hf O Hf O Hf O O Hf O O O Hf O O Hf O Hf O O Hf O O O O Hf O O O Hf Hf O O O Hf O Hf O Hf O O O Hf O Hf O Hf O O O Hf O O Hf O O Hf O Hf O O O Hf O O O O O Y Y O Y O Y Y Y Y O O Y O O O O O", "tags": "01110110100100100000110011110000010110001101001101000110001101001101100012212112121121211212222111121122221221122221211121122112121112212211212211111111111111111111", "positions_angstrom": [[3.617, 1.126, 7.274], [0.394, 2.355, 11.085], [8.504, 1.049, 12.081], [8.25, 0.786, 10.444], [2.63, 7.328, 5.447], [4.217, 3.814, 12.976], [3.132, 1.354, 11.381], [6.095, 4.151, 5.684], [2.947, 4.78, 12.841], [1.507, 3.139, 6.07], [9.418, 0.23, 5.901], [1.91, 8.329, 9.828], [2.141, 4.634, 5.831], [0.182, 6.115, 5.893], [6.084, 3.292, 10.143], [10.441, 2.784, 5.738], [6.279, 2.517, 5.874], [1.749, 6.162, 6.223], [7.219, 9.412, 6.753], [8.988, 1.961, 7.824], [1.65, 1.712, 11.895], [4.074, 2.352, 12.236], [2.459, 2.173, 5.173], [8.832, 9.543, 6.854], [5.59, 4.485, 12.437], [4.846, 8.283, 11.062], [0.703, 9.528, 11.823], [0.392, 9.926, 16.663], [9.32, 8.074, 6.457], [2.61, 7.685, 8.543], [4.846, 8.746, 6.214], [6.202, 2.205, 7.473], [6.778, 5.261, 6.675], [0.07, 9.676, 13.322], [9.443, 6.507, 6.829], [0.132, 1.39, 9.781], [7.296, 1.455, 13.057], [1.699, 2.822, 7.665], [9.465, 6.393, 8.46], [7.808, 2.2, 5.423], [0.331, 0.788, 15.756], [5.94, 6.05, 10.369], [3.26, 8.761, 5.99], [2.638, 7.92, 12.365], [5.09, 1.649, 5.158], [9.194, 1.832, 6.199], [3.115, 1.55, 9.774], [4.043, 8.857, 12.332], [9.324, 9.931, 8.352], [0.483, 6.837, 11.536], [3.969, 6.852, 8.856], [2.619, 8.9, 7.468], [6.53, 4.688, 8.174], [9.652, 2.198, 12.13], [6.446, 4.642, 11.055], [3.077, 2.262, 8.301], [6.088, 8.315, 7.12], [6.265, 6.781, 6.63], [1.368, 8.169, 11.308], [4.702, 8.708, 13.769], [3.602, 1.123, 5.643], [3.557, 10.374, 11.928], [8.343, 5.433, 6.33], [1.749, 6.509, 7.831], [9.084, 10.242, 12.962], [0.102, 8.232, 14.065], [5.746, 3.326, 8.551], [9.251, 0.894, 9.1], [5.225, 7.352, 9.795], [5.972, 8.356, 8.753], [3.092, 10.142, 5.14], [4.138, 3.494, 8.401], [4.03, 9.849, 19.266], [0.183, 7.9, 21.836], [0.232, 9.651, 23.791], [9.354, 9.676, 19.95], [1.598, 9.649, 22.316], [6.412, 7.787, 18.013], [9.285, 2.621, 20.108], [6.846, 2.642, 22.335], [10.384, 7.924, 19.725], [5.435, 0.897, 21.846], [7.815, 2.584, 18.585], [4.028, 2.619, 19.665], [9.438, 4.393, 23.427], [7.467, 9.803, 15.989], [8.29, 9.647, 23.856], [10.396, 4.332, 19.765], [1.171, 4.404, 18.042], [7.958, 4.392, 22.048], [6.482, 4.434, 18.2], [6.846, 6.143, 22.334], [3.033, 9.647, 23.851], [8.292, 6.146, 23.856], [1.597, 2.648, 22.314], [3.683, 7.733, 18.03], [5.171, 7.924, 19.609], [3.864, 2.124, 16.973], [9.054, 7.897, 18.087], [6.85, 9.644, 22.33], [1.311, 6.119, 20.168], [3.804, 4.591, 17.992], [5.476, 2.642, 23.807], [5.431, 4.392, 21.848], [1.596, 6.149, 22.316], [2.712, 7.899, 22.032], [9.058, 4.178, 18.154], [7.961, 7.894, 22.043], [9.436, 7.895, 23.426], [5.166, 4.473, 19.76], [6.531, 6.176, 20.126], [5.432, 7.888, 21.848], [8.291, 2.642, 23.86], [9.438, 0.896, 23.425], [5.477, 6.141, 23.807], [2.338, 9.467, 18.027], [0.181, 4.398, 21.835], [5.178, 0.904, 19.782], [7.335, 2.732, 16.296], [1.671, 0.89, 18.506], [0.234, 2.648, 23.792], [2.471, 2.736, 18.274], [6.547, 2.724, 20.227], [4.179, 4.396, 23.428], [5.476, 9.645, 23.797], [2.566, 6.127, 18.57], [9.128, 1.094, 18.169], [2.715, 0.897, 22.03], [1.145, 7.639, 17.966], [4.18, 7.895, 23.428], [3.996, 6.173, 20.018], [6.445, 9.601, 20.176], [10.477, 0.881, 19.721], [2.711, 4.401, 22.032], [0.232, 6.146, 23.793], [7.418, 1.098, 15.062], [0.186, 0.902, 21.834], [4.181, 0.895, 23.427], [1.366, 9.413, 20.06], [1.337, 2.778, 20.147], [7.963, 0.895, 22.04], [7.882, 6.156, 18.295], [3.034, 2.648, 23.843], [3.034, 6.15, 23.848], [9.453, 1.565, 15.4], [9.276, 6.103, 19.821], [5.413, 0.739, 15.121], [5.285, 9.177, 15.798], [10.149, 7.578, 16.152], [0.934, 0.246, 14.262], [9.736, 5.456, 10.29], [3.268, 9.919, 16.302], [7.833, 9.732, 18.292], [5.309, 3.577, 16.459], [1.505, 6.159, 13.418], [3.298, 1.293, 15.053], [8.622, 5.942, 16.391], [8.008, 4.796, 11.282], [9.96, 4.014, 16.183], [0.627, 5.635, 15.295], [0.59, 3.872, 10.672], [6.412, 1.042, 18.256], [1.305, 2.081, 16.145], [4.328, 3.417, 14.554]]}, "structure_after_r2SCAN": {"cell_angstrom": [10.5, 10.5, 29.0], "elements": "O Si Si O O Si Si O O Si O O O O O O Si Si O O O O O Si O O O O O Si O O Si Si Si O O O O O Si O Si O O Si O Si O O O O O O Si Si Si O Si O Si O O O O O Si Si Si O O O O O O O Hf O O Hf Hf O Hf O Hf O O Hf O O O Hf O O Hf O Hf O O Hf O O O O Hf O O O Hf Hf O O O Hf O Hf O Hf O O O Hf O Hf O Hf O O O Hf O O Hf O O Hf O Hf O O O Hf O O O O O Y Y O Y O Y Y Y Y O O Y O O O O O", "tags": "01110110100100100000110011110000010110001101001101000110001101001101100012212112121121211212222111121122221221122221211121122112121112212211212211111111111111111111", "positions_angstrom": [[3.617, 1.126, 7.274], [0.258, 2.311, 11.138], [8.256, 0.988, 11.903], [8.096, 0.819, 10.27], [2.63, 7.328, 5.447], [3.959, 3.909, 12.761], [3.025, 1.382, 11.309], [6.095, 4.151, 5.684], [2.798, 4.97, 12.488], [1.507, 3.139, 6.07], [9.418, 0.23, 5.901], [1.892, 8.374, 9.782], [2.141, 4.634, 5.831], [0.182, 6.115, 5.893], [6.07, 3.333, 10.148], [10.441, 2.784, 5.738], [6.279, 2.517, 5.874], [1.749, 6.162, 6.223], [7.219, 9.412, 6.753], [8.988, 1.961, 7.824], [1.567, 1.73, 11.942], [3.972, 2.507, 11.917], [2.459, 2.173, 5.173], [8.832, 9.543, 6.854], [5.442, 4.518, 12.462], [4.695, 8.345, 10.996], [0.45, 9.541, 11.595], [-0.168, 9.881, 16.323], [9.32, 8.074, 6.457], [2.61, 7.685, 8.543], [4.846, 8.746, 6.214], [6.202, 2.205, 7.473], [6.778, 5.261, 6.675], [-0.268, 9.612, 13.057], [9.443, 6.507, 6.829], [0.069, 1.382, 9.807], [6.97, 1.407, 12.753], [1.699, 2.822, 7.665], [9.465, 6.393, 8.46], [7.808, 2.2, 5.423], [-0.181, 0.757, 15.436], [5.921, 6.094, 10.412], [3.26, 8.761, 5.99], [2.422, 8.012, 12.311], [5.09, 1.649, 5.158], [9.194, 1.832, 6.199], [2.97, 1.467, 9.71], [3.864, 8.869, 12.267], [9.324, 9.931, 8.352], [0.35, 6.846, 11.367], [3.969, 6.852, 8.856], [2.619, 8.9, 7.468], [6.53, 4.688, 8.174], [9.481, 2.046, 12.109], [6.358, 4.662, 11.115], [3.077, 2.262, 8.301], [6.088, 8.315, 7.12], [6.265, 6.781, 6.63], [1.21, 8.196, 11.19], [4.538, 8.631, 13.675], [3.602, 1.123, 5.643], [3.437, 10.446, 11.99], [8.343, 5.433, 6.33], [1.749, 6.509, 7.831], [8.723, 10.096, 12.695], [-0.196, 8.175, 13.782], [5.746, 3.326, 8.551], [9.219, 0.893, 9.063], [5.197, 7.375, 9.798], [5.972, 8.356, 8.753], [3.092, 10.142, 5.14], [4.138, 3.494, 8.401], [3.438, 9.782, 18.747], [-0.477, 7.839, 21.363], [-0.428, 9.591, 23.318], [8.76, 9.614, 19.523], [0.938, 9.589, 21.843], [5.757, 7.799, 17.536], [8.667, 2.576, 19.672], [6.186, 2.582, 21.862], [9.77, 7.846, 19.264], [4.775, 0.837, 21.373], [7.243, 2.545, 18.18], [3.395, 2.56, 19.241], [8.778, 4.333, 22.954], [6.982, 9.746, 15.642], [7.63, 9.586, 23.383], [9.784, 4.298, 19.299], [0.538, 4.373, 17.6], [7.298, 4.332, 21.575], [5.858, 4.345, 17.763], [6.186, 6.083, 21.861], [2.373, 9.587, 23.378], [7.632, 6.086, 23.383], [0.937, 2.588, 21.84], [3.051, 7.658, 17.553], [4.515, 7.872, 19.144], [3.242, 1.907, 16.651], [8.409, 7.828, 17.666], [6.19, 9.584, 21.857], [0.674, 6.065, 19.699], [3.169, 4.472, 17.542], [4.816, 2.582, 23.334], [4.771, 4.332, 21.375], [0.936, 6.089, 21.843], [2.052, 7.839, 21.559], [8.421, 4.167, 17.733], [7.301, 7.834, 21.57], [8.776, 7.835, 22.953], [4.502, 4.393, 19.287], [5.886, 6.144, 19.63], [4.772, 7.828, 21.375], [7.631, 2.582, 23.387], [8.778, 0.836, 22.952], [4.817, 6.081, 23.334], [1.695, 9.394, 17.546], [-0.479, 4.338, 21.362], [4.537, 0.866, 19.292], [6.945, 2.736, 15.886], [1.086, 0.808, 18.123], [-0.426, 2.588, 23.319], [1.815, 2.675, 17.797], [5.914, 2.647, 19.766], [3.519, 4.336, 22.956], [4.816, 9.585, 23.324], [1.936, 6.037, 18.092], [8.536, 1.039, 17.737], [2.055, 0.837, 21.557], [0.509, 7.549, 17.489], [3.52, 7.835, 22.956], [3.354, 6.103, 19.543], [5.805, 9.559, 19.713], [9.878, 0.823, 19.269], [2.051, 4.341, 21.559], [-0.428, 6.086, 23.32], [6.941, 1.027, 14.735], [-0.474, 0.842, 21.361], [3.521, 0.835, 22.954], [0.76, 9.316, 19.59], [0.698, 2.724, 19.675], [7.303, 0.835, 21.567], [7.237, 6.094, 17.88], [2.374, 2.588, 23.37], [2.374, 6.089, 23.375], [8.961, 1.494, 15.008], [8.627, 6.05, 19.398], [4.929, 0.872, 14.892], [4.784, 9.183, 15.693], [9.494, 7.492, 15.728], [0.517, 0.22, 13.992], [9.573, 5.411, 10.266], [2.678, 9.846, 15.849], [7.257, 9.685, 17.922], [4.797, 3.212, 16.115], [1.246, 6.135, 13.266], [2.726, 1.208, 14.644], [7.956, 5.897, 15.95], [7.912, 4.789, 11.417], [9.168, 4.006, 15.687], [0.011, 5.572, 14.904], [0.402, 3.855, 10.814], [5.794, 1.029, 17.755], [0.782, 2.038, 15.829], [3.725, 3.408, 14.293]]}, "run_times": ["melt and quench of 2 cells with the learned potential PET-MAD, 64 runs (164 atoms): 2,638 to 8,267 s each on 4 vCPUs (AMD EPYC, Intel Xeon).", "r²SCAN relaxation, 128 runs (164 atoms): 107 to 719 s each on 16 vCPUs (AMD EPYC, Intel Xeon).", "HSE06 single point, 4 runs (164 atoms): 399 to 619 s each on 16 vCPUs (AMD EPYC, Intel Xeon)."]}